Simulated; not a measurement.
{"formula": "ZnSnTeO6", "space_group": "P321", "property": "relaxed structure and formation energy", "method": {"name": "r²SCAN", "program": "our DFT code", "known_error": "On oxides and halides in our tests, it missed measured formation enthalpies by 0.07 eV per atom and volumes by 1% on average. Its competing phases and elements may have used any of our builds. Put on one zero, their energies agreed within 0.13 meV per atom in nine of ten, but about one magnetic run in fifty ended in another state."}, "notes": ["A learned potential took the relaxation's first steps, and DFT finished it. No distortion of lower symmetry was looked for, except any that an order of spins or orbitals brings, so the crystal may be unstable against one.", "The values with spin–orbit coupling rest on a further run, with no atom moved. All the others leave it out. In our tests on six compounds, our DFT code and VASP differed by 0.01 eV per atom on average in the coupling's effect on the formation energy.", "The hull is built from a list of measured and predicted phases of these elements, in the same method. Most of those were relaxed by a learned potential and then loosely by DFT, which in a few left the potential's cell as it was.", "A label such as Te1 counts that element's sites, in the structure's order.", "Our list of phases has no other structure of this formula, so none was compared.", "The gap of an oxide of Zn, Cd, In or tetravalent Sn in r²SCAN is often half the real one."], "values": {"formation_energy_eV_per_atom": -1.476, "energy_above_hull_meV_per_atom": 0, "cohesive_energy_eV_per_atom": 4.15, "band_gap_eV": 2.29, "gap_is_direct": true, "least_direct_gap_eV": 2.29, "density_g_per_cm3": 6.51, "volume_Å3_per_atom": 11.55, "magnetic_order": "none", "formation_energy_with_spin_orbit_eV_per_atom": -1.466, "band_gap_with_spin_orbit_eV": 2.29, "least_direct_gap_with_spin_orbit_eV": 2.29, "dimensions_of_bonding": 3, "is_polar": false, "nearest_neighbours_Å": {"Te–O": 1.91, "Sn–O": 2.04, "Zn–O": 2.05}, "neighbours": {"Zn": "6 O (2 at 2.05, 2 at 2.16 and 2 at 2.22 Å) [ZnO₆ octahedron, angles 70 to 98°]", "Sn": "6 O (2 at 2.04, 2 at 2.06 and 2 at 2.11 Å) [SnO₆ octahedron, angles 77 to 100°]", "Te1 and Te2": "6 O at 1.91 to 1.94 Å [TeO₆ octahedron, angles 83 to 93°]", "O1, O2 and O3": "1 Te at 1.91 to 1.94 Å, 1 Sn at 2.04 to 2.11 Å and 1 Zn at 2.05 to 2.22 Å"}, "shortest_distances_of_other_pairs_Å": {"Zn–Sn": 3.71}, "lowest_mixture_of_other_formulas": [{"formula": "ZnTeO4", "space_group": "Pbcn", "share_of_atoms": 0.667, "formation_energy_eV_per_atom": -1.255, "structure_is_by_analogy": true}, {"formula": "SnO2", "space_group": "P4_2/mnm", "share_of_atoms": 0.333, "formation_energy_eV_per_atom": -1.869, "structure_is_from": "the Materials Project"}], "energy_above_that_mixture_meV_per_atom": -16}, "structure": {"cell": {"a": 8.767, "c": 4.685}, "sites": [["Zn", "3e", 0.3701, 0, 0], ["Sn", "3f", 0.6986, 0, 0.5], ["Te", "1a", 0, 0, 0], ["Te", "2d", "1/3", "2/3", 0.4872], ["O", "6g", 0.0935, 0.2097, 0.2259], ["O", "6g", 0.1225, 0.5852, 0.2623], ["O", "6g", 0.2217, 0.4543, 0.7167]], "relaxed_in": "r²SCAN", "before_relaxation": {"source": "a guess, made by putting other elements into another crystal's structure, and relaxing or resizing it with learned potentials", "space_group": "P321", "cell": {"a": 8.767, "c": 4.71}, "sites": [["Zn", "3e", 0.3717, 0, 0], ["Sn", "3f", 0.7002, 0, 0.5], ["Te", "1a", 0, 0, 0], ["Te", "2d", "1/3", "2/3", 0.4865], ["O", "6g", 0.0925, 0.2105, 0.2266], ["O", "6g", 0.1213, 0.5855, 0.262], ["O", "6g", 0.2209, 0.4531, 0.716]]}}, "notes_on_the_results": {"notes": ["Through its 6 O, Zn shares an edge with 1 Te, and corners with 6 Sn and 4 Te. Through its 6 O, Sn shares edges with 2 Te, and corners with 6 Zn and 2 Te. Through its 6 O, Te1 shares edges with 3 Zn, and corners with 6 Sn. Through its 6 O, Te2 shares edges with 3 Sn, and corners with 6 Zn.", "The formation energy is relative to hcp Zn, grey Sn, trigonal Te and O₂ molecules.", "The relaxed crystal is itself among the listed phases, one built by analogy with a form of MnSnTeO₆.", "No moments survive from a start with parallel spins.", "The band gap is direct, at Γ."]}, "run_times": {"relaxation_and_ground_state": ["The learned potential PET-MAD, first guess at the structure, which DFT may not use (27 atoms): 19 s on 4 vCPUs (Intel Xeon).", "Our DFT code, r²SCAN single point, 2 runs (27 atoms, 36 k-points): 27 s and 40 s (spin-polarised) on 4 vCPUs (AMD EPYC).", "Our DFT code, r²SCAN single point (27 atoms, 180 k-points): 14 s on 16 vCPUs (AMD EPYC).", "Our DFT code, r²SCAN relaxation (27 atoms, 36 k-points, 6 steps): 17 s on 16 vCPUs (AMD EPYC).", "Our DFT code, r²SCAN single point with band energies (27 atoms, 36 k-points, bands at 54 k-points): 26 s on 16 vCPUs (AMD EPYC).", "Our DFT code, r²SCAN single point with band energies (27 atoms, 36 k-points, bands at 3 k-points): 22 s on 4 vCPUs (AMD EPYC).", "Our DFT code, r²SCAN+SOC single point with band energies (27 atoms, 36 k-points, bands at 9 k-points): 29 s on 16 vCPUs (AMD EPYC).", "Together these used 30 vCPU-minutes."]}}